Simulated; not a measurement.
{"material": "amorphous Al₆₁Li₂₀Sr₁₉ oxide", "family": "silicate glasses and oxynitrides", "design": {"base": "Al", "second": "Sr", "second_percent": 19, "third": "Li", "third_percent": 20, "fourth": null, "fourth_percent": 0, "nitrogen": 0}, "nominal_atomic_percent": {"Al": 27.66, "Li": 9.07, "O": 54.65, "Sr": 8.62}, "method": "One cell of this glass, which learned potentials quenched from the melt and DFT then relaxed. One cell's values scatter about the glass's. Springs kept the hot anions from pairing. So fast a quench leaves more disorder than a real glass has, and the composition may really crystallise or unmix. VASP then calculated the cells in r²SCAN+rVV10 at one k-point, without spin. A cell counts as relaxed if no force is over 0.15 eV/Å. A learned potential proposes how the ions follow a strain or a field, and directions in which it slides are pinned. That can leave one cell's modulus a fifth too high. The moduli are Voigt's averages, an upper bound. Neighbours are counted within 1.32 times the cation's usual distance to its three nearest anions, and their means are over the cations. The mean bond length averages each kind of bond's median. The formation energy is from the elements' crystals and molecules, whose runs had their own cutoff and k-meshes, with no correction. The electrons' responses are plain r²SCAN's. The spectrum is of independent electrons on a finer mesh, with the empty bands raised by HSE06's shift. Tauc's line is fitted where α is 30,000 to 200,000 per cm, and no gap is given where it ends well below the cells' lowest transitions. The index is at 633 nm, from ε∞ in a finite field, with that spectrum's dispersion.", "check_against_measurements": {"summary": "Against measurements on dense films and bulk glasses of oxides and oxynitrides, this method's mean error, and its root-mean-square error in a change, were: density 1% low and 5% (45 cases); Young's modulus 18% low and 21% (29 cases); index 1% high and 3% (34 cases); dielectric constant κ 3% low and 37% (76 cases); Tauc gap 13% low and 23% (31 cases, and 1 with no value). Over amorphous materials of all sorts, they were 1% high and 2% for 50 bond lengths, and 1% high and 13% for 53 coordination numbers. No formation energy or thermal conductivity was compared.", "properties": {"density": {"bar": "met", "least_change_taken_as_resolved": "12%"}, "Young's modulus": {"bar": "missed, with an error in a change of 21% (23% among films), against a bar of 11% and 64% for predicting no change", "least_change_taken_as_resolved": "26%"}, "refractive index": {"bar": "missed, with an error in a change of 4.1% among films, against a bar of 3.5% and 19% for predicting no change", "least_change_taken_as_resolved": "7%"}, "dielectric constant κ": {"bar": "missed, with an error in a change of 37% (45% among films), against a bar of 15% and 90% for predicting no change", "least_change_taken_as_resolved": "45%"}, "Tauc gap": {"bar": "missed, with an error in a change of 23%, against a bar of 9% and 39% for predicting no change", "least_change_taken_as_resolved": "26%"}, "mean bond length": {"bar": "missed, with an error in a change of 2.7% among films, against a bar of 2% and 22% for predicting no change", "least_change_taken_as_resolved": "4%"}, "mean coordination number": {"bar": "missed, with an error in a change of 13% (15% among films), against a bar of 10% and 69% for predicting no change", "least_change_taken_as_resolved": "17%"}}}, "atoms_in_the_cell": {"Al": 27, "Li": 9, "O": 53, "Sr": 8}, "density_g_per_cm3": 3.213, "youngs_modulus_gpa": 96.742, "mean_coordination": 4.682, "mean_bond_length_angstrom": 2.053, "formation_energy_ev_per_atom": -3.101, "static_dielectric_constant": 8.948, "refractive_index": 1.66, "tauc_gap_ev": 5.416, "bulk_modulus_gpa": 72.96, "shear_modulus_gpa": 37.819, "electronic_dielectric_constant": 2.707, "hse06_gap_between_levels_at_gamma_ev": 4.997, "failures": [], "structure_from_the_learned_potential": {"cubic_cell_side_angstrom": 10.65, "positions_angstrom": {"Al": [[1.651, 2.385, 5.692], [1.986, 7.758, 8.541], [5.158, 7.25, 4.376], [5.765, 5.24, 2.576], [7.803, 7.514, 6.374], [0.42, 6.898, 0.364], [3.365, 7.744, 0.505], [5.459, 1.378, 10.043], [1.451, 0.186, 7.96], [8.542, 0.822, 5.091], [6.502, 0.023, 7.446], [6.872, 4.98, 5.058], [4.348, 9.996, 1.496], [6.198, 9.952, 5.025], [7.214, 4.744, 7.857], [0.053, 1.044, 0.491], [2.187, 7.053, 5.54], [2.534, 1.853, 2.69], [3.063, 4.575, 4.1], [8.616, 3.822, 3.644], [6.708, 9.385, 10.077], [10.456, 9.183, 5.82], [2.355, 2.129, 10.126], [6.516, 7.915, 1.616], [9.255, 9.437, 0.808], [6.304, 4.295, 10.59], [9.45, 4.153, 0.682]], "Li": [[9.256, 3.6, 6.228], [7.865, 6.524, 9.789], [4.067, 3.583, 1.049], [3.944, 5.2, 9.808], [10.13, 9.163, 9.021], [8.645, 9.692, 3.319], [10.436, 1.174, 3.568], [1.818, 4.663, 0.999], [3.771, 10.025, 9.308]], "O": [[4.582, 5.54, 3.869], [7.582, 6.531, 7.83], [10.647, 10.012, 7.371], [2.325, 1.137, 6.762], [0.47, 7.496, 9.378], [10.025, 7.869, 1.431], [6.513, 6.674, 5.423], [5.909, 2.662, 0.48], [7.913, 4.845, 0.201], [2.489, 9.394, 8.137], [6.59, 6.742, 2.872], [1.549, 1.508, 4.091], [9.63, 4.391, 2.411], [0.111, 5.175, 0.105], [8.742, 3.975, 8.058], [3.028, 9.498, 0.43], [5.124, 5.112, 0.988], [1.966, 6.993, 1.258], [9.554, 2.408, 0.3], [4.726, 8.217, 1.602], [9.85, 10.362, 4.688], [6.435, 1.422, 8.624], [5.275, 0.344, 6.136], [1.824, 5.794, 4.369], [3.059, 3.463, 5.444], [5.259, 8.969, 3.987], [0.304, 3.1, 6.471], [1.25, 8.495, 4.96], [6.641, 7.69, 10.518], [1.646, 1.63, 1.129], [1.811, 6.658, 7.19], [6.918, 9.049, 6.415], [3.65, 0.449, 2.659], [9.378, 7.787, 5.736], [3.393, 7.091, 9.518], [7.962, 0.793, 6.687], [6.365, 4.108, 6.428], [2.75, 3.806, 10.22], [8.362, 9.884, 9.911], [5.725, 10.6, 0.497], [8.948, 2.241, 4.167], [7.293, 0.173, 4.039], [3.865, 7.531, 5.593], [9.781, 0.231, 1.95], [6.814, 4.067, 3.426], [3.793, 1.315, 9.569], [3.007, 3.555, 2.622], [5.694, 9.578, 8.668], [0.138, 10.006, 10.605], [8.654, 4.951, 4.984], [7.696, 9.209, 1.77], [0.992, 1.42, 9.246], [5.794, 4.692, 8.967]], "Sr": [[9.087, 1.64, 8.547], [1.274, 9.422, 2.174], [4.6, 2.562, 7.133], [5.144, 7.363, 7.795], [0.421, 4.847, 8.196], [7.495, 1.282, 1.914], [3.195, 10.113, 5.211], [10.207, 6.465, 3.739]]}}, "structure_relaxed_by_dft": {"cubic_cell_side_angstrom": 10.654, "positions_angstrom": {"Al": [[1.65, 2.372, 5.708], [1.983, 7.755, 8.542], [5.16, 7.252, 4.376], [5.754, 5.239, 2.578], [7.804, 7.521, 6.376], [0.415, 6.902, 0.361], [3.369, 7.74, 0.511], [5.463, 1.381, 10.047], [1.458, 0.182, 7.968], [8.549, 0.823, 5.092], [6.508, 0.026, 7.448], [6.885, 4.984, 5.067], [4.352, 9.997, 1.493], [6.199, 9.957, 5.022], [7.22, 4.75, 7.87], [0.053, 1.044, 0.478], [2.183, 7.052, 5.547], [2.529, 1.854, 2.695], [3.055, 4.579, 4.101], [8.626, 3.828, 3.648], [6.707, 9.382, 10.069], [10.46, 9.192, 5.82], [2.351, 2.127, 10.132], [6.521, 7.917, 1.617], [9.254, 9.444, 0.802], [6.3, 4.3, 10.596], [9.452, 4.155, 0.681]], "Li": [[9.281, 3.649, 6.252], [7.887, 6.526, 9.798], [4.065, 3.57, 1.042], [3.938, 5.203, 9.803], [10.12, 9.169, 9.017], [8.662, 9.698, 3.315], [10.439, 1.178, 3.55], [1.82, 4.681, 1.019], [3.78, 10.024, 9.309]], "O": [[4.569, 5.545, 3.867], [7.571, 6.538, 7.831], [0.002, 10.026, 7.369], [2.344, 1.132, 6.775], [0.467, 7.495, 9.378], [10.021, 7.873, 1.422], [6.515, 6.676, 5.426], [5.903, 2.664, 0.485], [7.909, 4.841, 0.212], [2.49, 9.388, 8.13], [6.579, 6.745, 2.876], [1.552, 1.511, 4.102], [9.635, 4.396, 2.409], [0.105, 5.181, 0.11], [8.76, 4.002, 8.081], [3.033, 9.495, 0.426], [5.116, 5.115, 0.985], [1.96, 6.996, 1.258], [9.56, 2.413, 0.293], [4.733, 8.217, 1.597], [9.864, 10.375, 4.687], [6.443, 1.422, 8.63], [5.284, 0.353, 6.133], [1.813, 5.797, 4.369], [3.04, 3.471, 5.455], [5.244, 8.976, 3.994], [0.299, 3.042, 6.529], [1.252, 8.497, 4.975], [6.645, 7.69, 10.521], [1.648, 1.627, 1.131], [1.813, 6.644, 7.198], [6.916, 9.052, 6.412], [3.643, 0.449, 2.653], [9.377, 7.798, 5.73], [3.387, 7.094, 9.524], [7.971, 0.787, 6.688], [6.385, 4.105, 6.439], [2.727, 3.813, 10.209], [8.362, 9.887, 9.91], [5.726, 10.599, 0.486], [8.948, 2.239, 4.157], [7.303, 0.17, 4.039], [3.865, 7.524, 5.598], [9.778, 0.235, 1.941], [6.818, 4.079, 3.433], [3.796, 1.319, 9.58], [3.002, 3.556, 2.624], [5.693, 9.579, 8.661], [0.138, 10.006, 10.606], [8.667, 4.957, 4.987], [7.699, 9.215, 1.767], [0.993, 1.405, 9.259], [5.791, 4.691, 8.97]], "Sr": [[9.118, 1.663, 8.518], [1.279, 9.438, 2.157], [4.604, 2.565, 7.132], [5.143, 7.357, 7.796], [0.466, 4.814, 8.233], [7.499, 1.28, 1.915], [3.195, 10.115, 5.219], [10.206, 6.493, 3.712]]}}, "run_times": ["melt and quench on the learned potential PET-MAD-S 1.6 (with VASP's single points, to correct its pressure), 6 runs (97 to 104 atoms): 2,669 to 3,141 s each on 4 vCPUs (Intel Xeon).", "r²SCAN+rVV10 relaxation in VASP, 6 runs (97 to 104 atoms): 195 to 380 s each on 16 vCPUs (AMD EPYC, Intel Xeon).", "r²SCAN response to a field in VASP, 4 runs (97 to 99 atoms): 682 to 5,268 s each on 16 vCPUs (AMD EPYC, Intel Xeon).", "r²SCAN+rVV10 force constants in VASP, 4 runs (97 to 99 atoms): 382 to 772 s each on 16 vCPUs (AMD EPYC, Intel Xeon).", "r²SCAN+rVV10 elastic constants in VASP, 6 runs (97 to 104 atoms): 715 to 1,340 s each on 16 vCPUs (AMD EPYC, Intel Xeon).", "HSE06 levels in VASP, 4 runs (97 to 99 atoms): 80 to 174 s each on 16 vCPUs (AMD EPYC, Intel Xeon).", "r²SCAN optical spectrum in VASP, 4 runs (97 to 99 atoms): 403 to 483 s each on 16 vCPUs (AMD EPYC, Intel Xeon)."]}